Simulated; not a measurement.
{"formula": "Au6Zn6Ga", "space_group": "P6/mmm", "property": "optical response and colour of a metal", "method": {"name": "r²SCAN", "program": "dft", "known_error": "In our tests on 21 metals, its reflectance near 633 nm missed the measured one by 4 percentage points in the median, but by 19 to 28 in copper, TiN and AuAl₂, and in an earlier test by 38 in VN."}, "notes": ["The spectrum is that of independent particles, without local fields or spin–orbit coupling. The free electrons' damping isn't calculated, but taken as 0.1 eV. The transitions between bands are smeared by 0.1 eV, and their lifetimes, which would smooth peaks and dips, are left out.", "A reflectance is a flat surface's at normal incidence, and the colour is that of its mirror reflection in daylight. They and ε are means over polarisations. The film is free-standing and has that mean ε, and the sunlight is AM1.5G. The sphere is far smaller than the wavelength, and a value for a range is a mean over photon energy.", "r²SCAN puts the filled d bands of Au too high, so any transitions from them begin too low, in a true metal by some tenths of an eV.", "The lowest plasmon is taken as the first energy at which ε₁ rises through zero with an ε₂ under 2, or under 5 if that zero is sharp. The strongest peak of energy loss can lie far higher. Over 8 eV ε₁ often grazes zero, so the plasmon can be many eV wide, and another zero could have counted. Its energy hasn't been tested against measurement."], "structure": {"cell": {"a": 5.23, "c": 8.971}, "sites": [["Au", "2c", "1/3", "2/3", 0], ["Au", "2d", "1/3", "2/3", 0.5], ["Au", "2e", 0, 0, 0.3355], ["Zn", "6i", 0.5, 0, 0.2495], ["Ga", "1a", 0, 0, 0]], "relaxed_in": "r²SCAN", "starting_structure": "a calculated one from the Alexandria database"}, "values": {"unscreened_plasma_energy_of_free_electrons_eV": 6.32, "least_unscreened_plasma_energy_over_polarisations_eV": 6.25, "polarisation_of_plasmon_and_onset": "none, as they are those of the mean ε", "lowest_plasmon_eV": 10.28, "interband_onset_eV": null, "reflectance_percent": {"450 nm": 74, "550 nm": 75, "633 nm": 77, "650 nm": 78}, "permittivity_at_633_nm": {"ε1": -22, "ε2": 20}, "interband_ε2": {"0.5 eV": 132, "0.75 eV": 74, "1 eV": 55, "1.25 eV": 46, "1.5 eV": 33, "2 eV": 19, "3 eV": 8.1, "5 eV": 4.7}, "plasmonic_quality_−ε1/ε2_at_633_nm": 1.1, "colour_CIELAB": {"L*": 89, "a*": 1, "b*": 1, "C*": 2}, "sunlight_absorbed_by_an_opaque_piece_percent": 21, "daylight_through_a_10_nm_film_percent": 20, "width_of_hyperbolic_range_eV": 0.0, "absorption_of_a_small_sphere_in_water_um2_per_um3": {"400 to 700 nm": 12, "700 to 1350 nm": 2.2}, "mean_interband_ε2_from_800_to_2500_nm": 62}, "ground_state": {"method": "r²SCAN", "program": "dft", "energy_above_hull_meV_per_atom": 93, "magnetic_order": "none"}, "notes_on_the_results": {"notes": ["The free electrons' plasma energy is 6.32 eV (6.3 across c and 6.5 along c). With the transitions between bands, the lowest plasmon lies at 10.28 eV, where the mean ε₁ rises through zero and ε₂, with the free electrons' part, is 2.0.", "The mean ε₂ of the transitions between bands is already over 1 at 0.3 eV, the lowest energy that is looked at, so no onset is given. A clear window, in which it stays under 1 just above the plasmon, is looked for only where the plasmon lies under 5 eV.", "The absorption of a small sphere of it in water has no strong, clear peak between 0.5 and 5 eV, but rises to 107 μm² per μm³ by 5 eV. The sphere's plasmon needs ε₁ near −3.5 and a small ε₂."]}, "run_times": {"this_property": ["r²SCAN single point with independent-particle optics (13 atoms, 405 k-points, 165 bands, k·p interpolation between the k-points): 3.0 min on 4 vCPUs (Intel Xeon)."]}}